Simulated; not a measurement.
{"formula": "MgPd7As2", "space_group": "I4/mmm", "property": "plasma frequency and Fermi velocity", "method": {"name": "r²SCAN", "program": "The DFT code and BoltzTraP2 26.3.1", "known_error": "In our tests on 28 metals, its plasma frequencies missed the measured ones by 13% in the median and were mostly too high, most of all in the magnets Fe and FeSn, at 1.7 and 2.6 times the measured."}, "notes": ["BoltzTraP2 interpolated the bands from 302 irreducible k-points. The sums over the Fermi surface are at 300 K, without spin–orbit coupling. The plasma frequency is Drude's, unscreened. All electrons are taken to have one mean free path λ, which isn't calculated. Correlations that make electrons heavier are left out."], "structure": {"cell": {"a": 4.004, "c": 20.066}, "sites": [["Mg", "2a", 0, 0, 0], ["Pd", "2b", 0, 0, 0.5], ["Pd", "4d", 0, 0.5, 0.25], ["Pd", "8g", 0, 0.5, 0.0986], ["As", "4e", 0, 0, 0.3302]], "relaxed_in": "r²SCAN", "starting_structure": "a calculated one from the Alexandria database"}, "values": {"plasma_frequency_eV": 4.17, "rms_fermi_velocity_1e5_m_per_s": 6.23, "resistivity_times_mean_free_path_1e-16_ohm_m2": 20.0, "lowest_plasma_frequency_eV": 4.04, "highest_plasma_frequency_eV": 4.41, "resistivity_times_mean_free_path_along_best_axis_1e-16_ohm_m2": 18.1, "resistivity_times_mean_free_path_along_worst_axis_1e-16_ohm_m2": 21.1}, "ground_state": {"method": "r²SCAN", "program": "dft", "energy_above_hull_meV_per_atom": 13, "magnetic_order": "none"}, "notes_on_the_results": {"notes": ["The plasma frequency is 4.04 eV in the ab plane and 4.41 along c, with a root mean square of 4.17. On their own k-mesh, these sums have 0.28 states per eV and atom at the Fermi level.", "The resistivity times λ is 21.1 × 10⁻¹⁶ Ω m² in the ab plane and 18.1 along c, with a harmonic mean of 20.0."]}, "run_times": {"this_property": ["r²SCAN single point with band energies (10 atoms, 288 k-points, bands at 60 k-points): 24 s on 4 vCPUs (AMD EPYC).", "r²SCAN single point with band energies, 4 runs (10 atoms, 288 k-points): from 14 s (bands at 157 k-points) to 21 s (bands at 320 k-points) on 16 vCPUs (AMD EPYC), summing to 75 s.", "BoltzTraP2, band interpolation and Boltzmann transport, 3 runs (10 atoms, 5 bands): from 7 s (60 irreducible k-points) to 7 s (302 irreducible k-points) on 4 vCPUs (AMD EPYC), summing to 21 s.", "Together these used 23 vCPU-minutes."]}}